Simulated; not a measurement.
{"formula": "NiSbTe", "space_group": "P2_1/c", "property": "band gap", "method": {"name": "HSE06, without phonons or spin–orbit coupling", "program": "dft", "known_error": "In our tests HSE06 closed several narrow gaps, of up to 0.3 eV, and an optical one of 0.75 eV. A zero can also be false where the real crystal has a lower symmetry."}, "notes": ["The calculation keeps the crystal's symmetry, so it could miss a gap that needs orbitals or charges to order, or atoms to pair."], "structure": {"cell": {"a": 6.615, "b": 6.316, "c": 6.609, "beta": 106.72}, "sites": [["Ni", "4e", 0.2501, 0.0022, 0.2472], ["Sb", "4e", 0.3664, 0.1383, 0.6345], ["Te", "4e", 0.1434, 0.6354, 0.357]], "relaxed_in": "r²SCAN", "starting_structure": "a calculated one from the Alexandria database"}, "values": {"band_gap_eV": 0.0, "band_gap_with_spin_orbit_eV": null}, "ground_state": {"method": "r²SCAN", "program": "dft", "energy_above_hull_meV_per_atom": 26, "band_gap_eV": 0.0, "band_gap_with_spin_orbit_eV": 0.0, "magnetic_order": "none"}, "notes_on_the_results": {"notes": ["HSE06 with spin–orbit coupling wasn't run, since so plain a metal would have no gap with it either."]}, "run_times": {"this_property": ["HSE06 single point with band energies (12 atoms, 64 k-points, bands at 11 k-points): 34 s on 16 vCPUs (AMD EPYC).", "HSE06 single point (12 atoms, 64 k-points): 25 s on 16 vCPUs (AMD EPYC).", "Together these used 16 vCPU-minutes."]}}